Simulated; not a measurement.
{"formula": "Nb2VSi2", "space_group": "P4/mbm", "property": "magnetic ground state among collinear orders", "method": {"name": "r²SCAN", "program": "dft", "known_error": "On metals of V to Ni other than oxides and halides in our tests, it told rightly whether a magnet has a net moment or is an antiferromagnet in 82 of 96, made strong magnets' net moments 14% too large on average, and gave moments to 13 of 22 that have no magnetic order. Its competing phases and elements may have used any of our builds. Put on one zero, their energies agreed within 0.13 meV per atom in nine of ten, but about one magnetic run in fifty ended in another state."}, "notes": ["The moments are spins alone, and a site's is that within a sphere whose radius is about 0.4 of its atom's shortest bond.", "The polarisation is averaged over about 0.1 eV.", "Moments that are too large can reverse the polarisation's sign, as they do in iron.", "In our tests r²SCAN made most magnetic metals' net moments too large, a few by over half. A weak moment can be several times too large, and even a large one may not be real."], "caution": "Some of these results are doubtful; see the notes after them.", "structure": {"cell": {"a": 6.536, "c": 3.522}, "sites": [["Nb", "4g", 0.1719, 0.6719, 0], ["V", "2b", 0, 0, 0.5], ["Si", "4h", 0.3706, 0.8706, 0.5]], "relaxed_in": "r²SCAN", "starting_structure": "a calculated one from the Alexandria database"}, "values": {"magnetic_order": "ferromagnetic", "kind_of_order_is_decided_in_this_method": true, "net_moment_μB_per_formula_unit": 0.93, "magnetisation_T": 0.14, "site_moments_μB": {"Nb": -0.1, "V": 1.07}, "spin_polarisation_at_fermi_level_percent": 46, "list_of_orders": [{"order": "parallel spins", "energy_meV_per_magnetic_atom": 0}, {"order": "spins opposed in none of the V–V pairs at 3.52 Å, half at 4.62 Å and all at 6.54 Å (0.6 μB on V)", "energy_meV_per_magnetic_atom": 52}, {"order": "spins opposed in all of the V–V pairs at 3.52 Å, all at 4.62 Å and none at 6.54 Å (0.8 μB on V)", "energy_meV_per_magnetic_atom": 52}, {"order": "spins opposed in all of the V–V pairs at 3.52 Å, half at 4.62 Å and all at 6.54 Å (0.4 μB on V)", "energy_meV_per_magnetic_atom": 56}]}, "ground_state": {"method": "r²SCAN", "program": "dft", "energy_above_hull_meV_per_atom": 27}, "notes_on_the_results": {"notes": ["By their coarse meshes of k-points, the list's energies can be several meV off.", "This is the lowest state found from ten collinear starts. The list's distances and energies, per V, are from rougher runs with fewer k-points, on the structure relaxed from parallel spins. With the two compared states relaxed and with the full k-points, the best other state lies 50 meV per V higher. The list leaves out further states, from +56 up.", "By our own fit to the orders' energies, the couplings compete. So a non-collinear order, which this search leaves out, may be lower."]}}